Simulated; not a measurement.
{"material": "amorphous Ti₀.₆La₀.₄O₁.₈ on GaN", "family": "amorphous insulators on GaN and silicon carbide", "design": {"channel": "GaN", "host": "Ti", "guest": "La", "share": 0.4, "nitrogen": 0}, "what": "one cell of amorphous Ti₀.₆La₀.₄O₁.₈", "formula": "La14Ti21O63", "method": "Quenched from the melt with the learned potential PET-MAD, which also gave the vibrations, and relaxed with its cell in r²SCAN (our DFT code). The gap with vibrations is from one snapshot, so its difference from the gap at rest is noisy. A gap is at Γ. It passes over one filled level for every 20 anions, and up to as many empty ones that are spread over fewer than ten atoms. The optical permittivity is from r²SCAN in VASP.", "check_against_measurements": {"summary": "Barriers for holes were compared with 18 photoemission values from three groups, mostly of simple oxides on GaN. A change of insulator within one group's values was 0.63 eV off, against 1.03 eV for predicting no change, but among the metal oxides alone it was hardly better than predicting no change. Barriers for electrons failed the same check (1.6 eV off, no better than no change), and oxynitrides, the interface's own dipole and the other properties are unchecked.", "properties": {"barrier for holes": {"bar": "missed, with an error in a change of 0.63 eV, where 0.5 was allowed and predicting no change gives 1.03", "least_change_taken_as_resolved": "0.65 eV"}}, "failed": {"barrier for electrons": "an error in a change of 1.63 eV, against a bar of 0.50 and 1.60 for predicting no change"}}, "known_limit": "Against 12 measured cases on GaN and SiC, ten of this method's conduction edges were within about 0.8 eV, as often high as low. MgO's was about 3 eV too low, and that of an oxide of Al and Ti 1.5 eV too high. So a change in the barrier for electrons between insulators was no better than predicting none.", "caveats": ["By our own rule, a cell is partly crystallised if its cations' strongest Bragg peak is over half a perfect crystal's. Glassy ones have 0.15 to 0.4 of it, and some lie between.", "The hybrid's gaps of these glasses can miss those of real films by about 2 eV either way. Silica's is 9.9 eV against a measured 8.9 (Afanas'ev and Stesmans, 2000), and MgO's barriers on GaN are 2.3 eV for holes and 0.1 for electrons, against a measured 1.2 and 2.8 (Supardan and colleagues, 2019)."], "quench_ps": 13.8, "partly_crystallised": false, "density_g_cm3": 4.744, "optical_permittivity_zz": 4.331, "gap_ev": {"r2scan": 3.508, "hse06": 4.689, "dielectric_dependent_pbe0": 5.273, "dielectric_dependent_pbe0_with_vibrations": 5.149}, "cations": {"La": {"anions_around": 7.5, "median_bond_angstrom": 2.526}, "Ti": {"anions_around": 5.095, "median_bond_angstrom": 1.903}}, "largest_force_left_ev_angstrom": 0.022, "structure_from_learned_potential": {"lattice_angstrom": [[11.133, 0.0, 0.0], [0.0, 11.133, 0.0], [0.0, 0.0, 11.133]], "sites_fractional": [["La", 0.3758, 0.1564, 0.4802], ["O", 0.0625, 0.7093, 0.8725], ["O", 0.5624, 0.777, 0.8634], ["O", 0.1881, 0.0958, 0.1198], ["La", 0.1313, 0.9637, 0.6612], ["Ti", 0.8571, 0.3709, 0.1528], ["Ti", 0.7557, 0.2297, 0.7021], ["Ti", 0.573, 0.8923, 0.5212], ["O", 0.3886, 0.1592, 0.7626], ["O", 0.9107, 0.6689, 0.3594], ["O", 0.6925, 0.0883, 0.2449], ["Ti", 0.5293, 0.6963, 0.3315], ["O", 0.8188, 0.8304, 0.8325], ["O", 0.3641, 0.3261, 0.3057], ["O", 0.8368, 0.0924, 0.0448], ["Ti", 0.4876, 0.639, 0.8812], ["Ti", 0.2411, 0.227, 0.7406], ["O", 0.4805, 0.7516, 0.5162], ["La", 0.5379, 0.4172, 0.1973], ["Ti", 0.2939, 0.7682, 0.502], ["O", 0.8429, 0.4515, 0.4986], ["O", 0.9485, 0.9608, 0.2573], ["O", 0.9379, 0.3942, 0.0169], ["O", 0.9403, 0.2276, 0.2], ["Ti", 0.6798, 0.1696, 0.4105], ["La", 0.4908, 0.3526, 0.8286], ["O", 0.5524, 0.9571, 0.6835], ["O", 0.4489, 0.5587, 0.7431], ["Ti", 0.8506, 0.4688, 0.6598], ["La", 0.5716, 0.5333, 0.5694], ["La", 0.523, 0.9732, 0.2153], ["O", 0.1504, 0.4981, 0.9363], ["O", 0.2432, 0.7789, 0.6538], ["O", 0.7708, 0.8557, 0.0928], ["La", 0.018, 0.2781, 0.4526], ["La", 0.8965, 0.8596, 0.4519], ["O", 0.7099, 0.2963, 0.0957], ["Ti", 0.8159, 0.5413, 0.3569], ["O", 0.9963, 0.5457, 0.7045], ["O", 0.8541, 0.5926, 0.8882], ["La", 0.4468, 0.9693, 0.8788], ["O", 0.8067, 0.0637, 0.7127], ["O", 0.7861, 0.63, 0.6591], ["O", 0.1536, 0.7675, 0.4049], ["O", 0.9022, 0.3003, 0.6736], ["Ti", 0.8575, 0.0883, 0.2336], ["Ti", 0.2564, 0.2142, 0.2186], ["O", 0.3465, 0.6405, 0.9704], ["O", 0.2775, 0.3786, 0.7809], ["O", 0.2371, 0.9027, 0.8762], ["O", 0.1848, 0.3353, 0.1164], ["O", 0.6198, 0.8371, 0.3546], ["Ti", 0.3529, 0.73, 0.1268], ["O", 0.6723, 0.6116, 0.4011], ["Ti", 0.6782, 0.1596, 0.0022], ["La", 0.0493, 0.1844, 0.0031], ["O", 0.9409, 0.4368, 0.289], ["O", 0.1652, 0.1787, 0.3447], ["O", 0.5866, 0.5315, 0.9498], ["O", 0.3801, 0.7802, 0.2926], ["O", 0.6717, 0.2289, 0.8527], ["O", 0.5566, 0.044, 0.4405], ["O", 0.724, 0.8652, 0.5786], ["O", 0.4629, 0.5377, 0.3721], ["O", 0.9775, 0.8069, 0.6462], ["Ti", 0.3273, 0.4485, 0.4317], ["O", 0.6609, 0.2072, 0.5761], ["La", 0.1001, 0.5966, 0.2866], ["La", 0.1708, 0.9571, 0.3042], ["O", 0.1612, 0.4292, 0.4161], ["La", 0.2123, 0.5789, 0.7292], ["O", 0.4072, 0.3803, 0.0221], ["Ti", 0.2686, 0.462, 0.0474], ["O", 0.1931, 0.1936, 0.5888], ["O", 0.0034, 0.9405, 0.9711], ["O", 0.1297, 0.1416, 0.8205], ["Ti", 0.996, 0.558, 0.9644], ["O", 0.1928, 0.7916, 0.1194], ["O", 0.4262, 0.8596, 0.0638], ["Ti", 0.908, 0.7003, 0.746], ["O", 0.681, 0.9968, 0.9032], ["O", 0.3654, 0.0882, 0.2742], ["O", 0.2861, 0.5605, 0.1789], ["O", 0.7488, 0.504, 0.1965], ["O", 0.844, 0.1421, 0.4026], ["O", 0.3028, 0.946, 0.4932], ["O", 0.6953, 0.4075, 0.703], ["La", 0.7296, 0.6582, 0.044], ["O", 0.4063, 0.3703, 0.5493], ["O", 0.6311, 0.3078, 0.3552], ["Ti", 0.7133, 0.9367, 0.74], ["O", 0.9741, 0.6276, 0.1023], ["O", 0.0445, 0.9934, 0.4852], ["Ti", 0.8311, 0.9346, 0.9742], ["O", 0.5276, 0.1173, 0.0365], ["O", 0.5356, 0.6569, 0.1715], ["Ti", 0.1279, 0.8334, 0.9659], ["O", 0.2923, 0.5946, 0.5197]]}, "structure_after_r2scan": {"lattice_angstrom": [[11.167, -0.02, -0.337], [-0.02, 11.147, -0.004], [-0.337, -0.004, 11.14]], "sites_fractional": [["La", 0.3734, 0.158, 0.485], ["O", 0.0533, 0.711, 0.8751], ["O", 0.5669, 0.7616, 0.8899], ["O", 0.1741, 0.0943, 0.1255], ["La", 0.1367, 0.9607, 0.6575], ["Ti", 0.8546, 0.3691, 0.1504], ["Ti", 0.7575, 0.2426, 0.7108], ["Ti", 0.5765, 0.9023, 0.5187], ["O", 0.382, 0.1538, 0.7589], ["O", 0.9142, 0.667, 0.3557], ["O", 0.6935, 0.0781, 0.2513], ["Ti", 0.5367, 0.6967, 0.3285], ["O", 0.8167, 0.8357, 0.8261], ["O", 0.3631, 0.3277, 0.3098], ["O", 0.832, 0.0907, 0.0482], ["Ti", 0.4825, 0.6292, 0.8981], ["Ti", 0.2343, 0.2249, 0.7415], ["O", 0.4892, 0.757, 0.5141], ["La", 0.5357, 0.4205, 0.1974], ["Ti", 0.3041, 0.7654, 0.5086], ["O", 0.8559, 0.4476, 0.4982], ["O", 0.9452, 0.9639, 0.2558], ["O", 0.9262, 0.3913, 0.0127], ["O", 0.9427, 0.2302, 0.2007], ["Ti", 0.6846, 0.1682, 0.4103], ["La", 0.4862, 0.3516, 0.8248], ["O", 0.5571, 0.952, 0.6827], ["O", 0.4476, 0.5582, 0.753], ["Ti", 0.8527, 0.474, 0.6586], ["La", 0.5678, 0.5538, 0.5801], ["La", 0.514, 0.9747, 0.215], ["O", 0.1393, 0.4895, 0.929], ["O", 0.2498, 0.7774, 0.6569], ["O", 0.7779, 0.8472, 0.0891], ["La", 0.0219, 0.2862, 0.4456], ["La", 0.8875, 0.8568, 0.4419], ["O", 0.708, 0.2883, 0.1008], ["Ti", 0.8185, 0.5394, 0.358], ["O", 0.9958, 0.5563, 0.7031], ["O", 0.8465, 0.5889, 0.8753], ["La", 0.4517, 0.9593, 0.8729], ["O", 0.8201, 0.0815, 0.7422], ["O", 0.7832, 0.6361, 0.6473], ["O", 0.1713, 0.7568, 0.4], ["O", 0.9039, 0.3139, 0.6954], ["Ti", 0.8565, 0.0925, 0.2353], ["Ti", 0.2508, 0.2127, 0.2216], ["O", 0.3343, 0.6356, 0.9643], ["O", 0.2731, 0.3788, 0.7746], ["O", 0.2305, 0.9017, 0.8731], ["O", 0.1793, 0.3326, 0.1141], ["O", 0.6251, 0.8398, 0.3562], ["Ti", 0.3479, 0.7305, 0.1249], ["O", 0.6775, 0.6102, 0.401], ["Ti", 0.6738, 0.1555, 0.9993], ["La", 0.0389, 0.1826, 0.9978], ["O", 0.9435, 0.437, 0.29], ["O", 0.1688, 0.1784, 0.3504], ["O", 0.582, 0.5163, 0.9633], ["O", 0.3878, 0.7844, 0.2834], ["O", 0.666, 0.2331, 0.8539], ["O", 0.5533, 0.0483, 0.4378], ["O", 0.7344, 0.8978, 0.5741], ["O", 0.4651, 0.5415, 0.3725], ["O", 0.9755, 0.8114, 0.6446], ["Ti", 0.337, 0.4493, 0.4346], ["O", 0.6764, 0.1984, 0.5766], ["La", 0.1002, 0.5939, 0.2794], ["La", 0.1681, 0.954, 0.3057], ["O", 0.1696, 0.4364, 0.4168], ["La", 0.2129, 0.5822, 0.7367], ["O", 0.3989, 0.3764, 0.0198], ["Ti", 0.2617, 0.4565, 0.044], ["O", 0.185, 0.1918, 0.5878], ["O", 0.0004, 0.945, 0.9713], ["O", 0.1282, 0.142, 0.8229], ["Ti", 0.9876, 0.5513, 0.9564], ["O", 0.1886, 0.7909, 0.1175], ["O", 0.4181, 0.858, 0.0581], ["Ti", 0.9064, 0.7078, 0.7416], ["O", 0.6781, 0.9955, 0.901], ["O", 0.3622, 0.09, 0.2746], ["O", 0.2839, 0.5592, 0.1731], ["O", 0.7474, 0.5007, 0.1973], ["O", 0.851, 0.1502, 0.4024], ["O", 0.3088, 0.9445, 0.497], ["O", 0.6941, 0.4118, 0.6963], ["La", 0.7341, 0.6522, 0.0394], ["O", 0.4184, 0.3684, 0.5546], ["O", 0.6338, 0.3038, 0.3525], ["Ti", 0.7245, 0.9536, 0.7382], ["O", 0.9675, 0.6194, 0.0948], ["O", 0.0475, 0.9767, 0.4768], ["Ti", 0.8303, 0.9338, 0.9762], ["O", 0.5252, 0.107, 0.0285], ["O", 0.5362, 0.6555, 0.1699], ["Ti", 0.1237, 0.8376, 0.9631], ["O", 0.3153, 0.5936, 0.5317]]}, "run_times": ["r²SCAN and HSE06 on the channel's crystal in our DFT code (4 atoms): 11 s on 16 vCPUs (Intel Xeon).", "melt, quench and vibrations of the glass with PET-MAD, 6 runs (98 atoms): 758 to 932 s each on 4 vCPUs (Intel Xeon).", "r²SCAN relaxation of the glass in our DFT code, 6 runs (98 atoms): 260 to 879 s each on 16 vCPUs (AMD EPYC, Intel Xeon).", "levels of the glass in our DFT code, once with HSE06 and twice with dielectric-dependent PBE0, 6 runs (98 atoms): 252 to 942 s each on 16 vCPUs (AMD EPYC, Intel Xeon).", "melt and quench of the insulator on the channel with PET-MAD, 10 runs (275 atoms): 605 to 1,850 s each on 16 vCPUs (AMD EPYC, Intel Xeon).", "r²SCAN relaxation of the stack in our DFT code, 10 runs (365 atoms): 373 to 986 s each on 16 vCPUs (AMD EPYC, Intel Xeon)."]}